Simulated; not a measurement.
{"formula": "Cr2RuRh", "space_group": "Cm", "property": "electric field gradients and quadrupole couplings", "method": {"name": "r²SCAN", "program": "dft", "known_error": "In our tests on 74 crystals, none a known magnet or with a U, 83 quadrupole couplings lay typically 10% from the measured ones, but small ones can be far off, and in four salts with nearly degenerate d orbitals Fe's Mössbauer splittings were mostly 1.6 to 3 times too large."}, "notes": ["The gradients are for atoms at rest. Vzz is the tensor's principal value of largest size. A coupling is the size of eQVzz/h, for the isotope's tabulated quadrupole moment Q (Stone, IAEA, INDC(NDS)-0833, 2021). A site's number counts its element's sites in the structure's order.", "The gradients are those of the magnetic state, whose order, uneven filling of the orbitals or slight distortion can give a site a gradient or an asymmetry that the structure's symmetry forbids. Where it makes a site's atoms differ, the largest is given. An NQR line leaves out the hyperfine field of that order, which would split it.", "The remaining notes are on the crystal's structure and ground state.", "r²SCAN puts the magnetic metals Cr, Fe and Co too low in energy beside many of their compounds, so one that has been made can seem unstable, most of all where that element is among its competing phases.", "r²SCAN can give a metal moments that are too large, or that the real one lacks, and can choose the wrong order.", "r²SCAN's large moments on Cr made several metals' volumes over 5% too large in our tests."], "caution": "Some of these results are doubtful; see the notes after them.", "structure": {"cell": {"a": 9.654, "b": 2.74, "c": 4.577, "beta": 116.87}, "sites": [["Cr", "2a", 0, 0, 0], ["Cr", "2a", 0.2487, 0, 0.5826], ["Ru", "2a", 0.4999, 0, 0.5043], ["Rh", "2a", 0.7502, 0, 0.082]], "relaxed_in": "r²SCAN", "starting_structure": "a calculated one from the Alexandria database"}, "values": {"sites": {"Cr1": {"Vzz_1e21_V_per_m2": 2.02, "asymmetry": 0.41, "Vzz_axis": "along b (towards a neighbouring Cr)", "isotope": "53Cr", "quadrupole_coupling_size_MHz": 7.33, "highest_NQR_line_MHz": 3.77}, "Cr2": {"Vzz_1e21_V_per_m2": 2.33, "asymmetry": 0.85, "Vzz_axis": "along b (towards a neighbouring Cr)", "isotope": "53Cr", "quadrupole_coupling_size_MHz": 8.47, "highest_NQR_line_MHz": 4.72}, "Ru": {"Vzz_1e21_V_per_m2": -0.72, "asymmetry": 0.48, "isotope": "101Ru", "quadrupole_coupling_size_MHz": 8.04, "highest_NQR_line_MHz": 2.31}, "Rh": {"Vzz_1e21_V_per_m2": -2.44, "asymmetry": 0.61}}}, "ground_state": {"method": "r²SCAN", "program": "dft", "energy_above_hull_meV_per_atom": 100, "magnetic_order": "ferrimagnetic"}, "notes_on_the_results": {"notes": ["By Löwdin's projections, Cr1's d orbitals hold 4.98 electrons, and dxy + dx²−y² − (dxz + dyz)/2 − dz² is +0.08, with z along the axis of Vzz; Cr2's d orbitals hold 4.98 electrons, and dxy + dx²−y² − (dxz + dyz)/2 − dz² is +0.09, with z along the axis of Vzz. These counts move charge from anions to cations, so they compare only between sites with like neighbours, and to about 0.03 electron. A positive imbalance makes Vzz more positive, but uneven p orbitals, which aren't counted, often outweigh it.", "At Ru and Rh, a coarser mesh of k-points may change the gradient by up to a quarter, or by 0.04 × 10²¹ V/m² where it is small.", "Where the asymmetry is near 1, Vzz's sign and axis say little.", "The remaining notes are on the crystal's structure and ground state.", "The crystal's relaxation moved far from the starting structure."]}, "run_times": {"this_property": ["r²SCAN single point with electric field gradients, 2 runs (4 atoms, spin-polarised): 78 s (7,680 k-points) and 9.7 min (20,000 k-points) on 16 vCPUs.", "r²SCAN single point (4 atoms, 3,840 k-points, spin-polarised): 1.7 min on 16 vCPUs (Intel Xeon).", "Together these used 3.4 vCPU-hours."]}}